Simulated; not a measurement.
{"title": "Cl* + H* → HCl(g), at neighbouring atoms of two dimers in one row (Si–Cl and Si–H) on otherwise H-covered Si(001)-2×1, with one As atom just under the site", "sort": "recombinative desorption", "process": "epitaxy on Si from the vapour, or its doping, pretreatment or contamination", "equation": "Cl* + H* → HCl(g)", "surface": "H-covered Si(001)-2×1, with one As atom just under the site: rows of dimers, eight to a cell. Each dangling bond bears H, except at the reacting site. The site is neighbouring atoms of two dimers in one row (Si and Si), of which the first bears Cl and the second H. In the equation, * marks a group on the surface.", "series": [{"series": "recombinative desorption, as a guest atom changes (reaction: Cl* + H* → HCl(g); crystal: Si; face: (001)-2×1; cover of the other sites: H; at neighbouring atoms of two dimers in one row (Si–Cl and Si–H))", "what_changes": "a guest atom", "here": "with one As atom just under the site"}, {"series": "recombinative desorption, as the reaction changes (crystal: Si; face: (001)-2×1; cover of the other sites: H; site: neighbouring atoms of two dimers in one row; a guest atom: with one As atom just under the site)", "what_changes": "the reaction", "here": "Cl* + H* → HCl(g), at neighbouring atoms of two dimers in one row (Si–Cl and Si–H)"}, {"series": "recombinative desorption, as the site changes (reaction: Cl* + H* → HCl(g); crystal: Si; face: (001)-2×1; cover of the other sites: H; a guest atom: with one As atom just under the site)", "what_changes": "the site", "here": "at neighbouring atoms of two dimers in one row (Si–Cl and Si–H)"}, {"series": "recombinative desorption, as the cover of the other sites changes (reaction: Cl* + H* → HCl(g); crystal: Si; face: (001)-2×1; a guest atom: with one As atom just under the site; at neighbouring atoms of two dimers in one row (Si–Cl and Si–H))", "what_changes": "the cover of the other sites", "here": "H"}], "method": {"slab": "The slab has 7 atomic layers, and was built at the bulk's r²SCAN+rVV10 lattice constants. Its lowest two layers are held, as is the underside's ending of H. The top's reconstruction and cover were chosen, and weren't tested against others. For this record DFT relaxed all but the 64 held atoms of the slab's 160 (Si₁₁₁AsH₄₇Cl), in a periodic cell of 15.37 by 15.37 Å at 90° (2.36 nm²) that is 25 Å high.", "dft": "Plane-wave PAW DFT in our DFT code, with a cutoff of 510 eV (around which the plane waves fade out), the single k-point (0.25, 0.25), Gaussian smearing of 0.02 eV and a dipole correction. Each gas is one molecule in a box, at the same cutoff. Structures were converged on r²SCAN+rVV10's own forces, to 0.03 eV/Å unless a doubt says otherwise, by our optimiser, in which a learned potential only chooses the next point. Each energy is then a single point with a search for lower electronic states, magnetic ones included. The values in HSE06-D3(BJ), rev-vdW-DF2 and RPBE are such single points on r²SCAN+rVV10's structures, and not those methods' own minima or saddles. RPBE has no dispersion term, so can put a state that dispersion binds, as it does a large adsorbed molecule, far too high.", "search": "Paths were searched with the potential PET-MAD (PET-MAD-S 1.6, learned from r²SCAN without spin), with D3(BJ) added. From 1 choice of reacting atoms it relaxed 95 poses with the bonds half made, tried to climb from 1 of them to saddles, and drove the bonds from 10 other starts, and found 10 paths, repeats included. 2 of the lowest paths were then tried in DFT. The record gives one that runs downhill from the gas if there is one, and otherwise the lowest, preferring those without side reactions. Each saddle has a negative curvature in DFT, and was followed down on both sides. A lower path, or another reaction altogether, may exist.", "zero_point_terms": "They are harmonic, from the vibrations of 11 atoms at and around the reacting bonds, with all the others held. Each is for r²SCAN+rVV10's own states, and needn't suit a method whose value is between others.", "warnings": "The optimiser's points go through the program's interface for dynamics, which can warn of a trajectory's energy whenever the search jumps to an unrelated structure. A real change of electronic state at a given structure shows against its single point, and is then listed as a doubt."}, "known_errors": ["This sort of step missed our check against measurements. Against 6 measured barriers to the desorption of H₂ from Si, Ge and diamond, and of HCl and HBr from Ge, with zero-point terms added and the lowest of our mechanisms for each, r²SCAN+rVV10 was off by 0.33 eV on average (15% of their mean size), and too high in 4. On the same structures the error was 0.34 eV (15%) in HSE06-D3(BJ), 0.43 eV (19%) in rev-vdW-DF2, 0.49 eV (21%) in RPBE. Of 8 differences over 0.3 eV between those cases, r²SCAN+rVV10 had the right sign in 8, and was off by 0.63 eV (39%) on average. Most of the references rest on desorption peaks with an assumed prefactor, and are uncertain by about 15%. The largest misses, on diamond, are each for one mechanism. ", "In 94 random steps of this kind, a second search with two to four times the tries found a path more than 0.1 eV lower, or one with no barrier, in 6, where barriers averaged 1.0 eV. Six slower ones hadn't ended, and neither search can find a mechanism that wasn't among its routes.", "On our structures, mostly of non-metals, VASP's single points repeated 133 of r²SCAN+rVV10's barriers to 0.008 eV on average (1% of their mean size), and 159 reaction energies to 0.012 eV (1%). A finer k-mesh moved such values by under 0.01 eV on average (under 1%), and by 0.17 eV at most.", "Energies are electronic ones, extrapolated to no smearing, with no zero-point, thermal or entropy terms and no spin–orbit coupling. They hold for this slab and coverage, and the slab's size wasn't varied for this case."], "reacting_bonds": {"site_and_mechanism": "the two groups join and leave", "bonds_to_form": ["Cl160–H159"], "bonds_to_break": ["Si15–H159"], "bonds_free_to_break_or_stay": ["Si11–Cl160"]}, "outcome": "One saddle was found on the path. The path's largest rise is from the surface before the step to the products apart.", "values": [{"quantity": "barrier", "definition": "The energy of the saddle less that of the surface before the step.", "eV": {"r²SCAN+rVV10": 2.05, "HSE06-D3(BJ)": 1.95, "rev-vdW-DF2": 1.89, "RPBE": 1.77}, "agreement": "The slab's 3 methods with dispersion span 0.16 eV, or 8% of r²SCAN+rVV10's value.", "zero_point_term_to_add_eV": {"r²SCAN+rVV10": -0.08}}, {"quantity": "reverse barrier", "definition": "The energy of the saddle less that of the path's end.", "eV": {"r²SCAN+rVV10": 0.11, "HSE06-D3(BJ)": 0.16, "rev-vdW-DF2": 0.12, "RPBE": 0.09}, "agreement": "The slab's 3 methods with dispersion span 0.05 eV, or 45% of r²SCAN+rVV10's value.", "zero_point_term_to_add_eV": {"r²SCAN+rVV10": -0.02}}, {"quantity": "largest rise", "definition": "Each method's own largest rise from one state to a later one, between the reactants and the products, among the states that it calculated. In r²SCAN+rVV10 it's from the surface before the step to the products apart.", "eV": {"r²SCAN+rVV10": 2.18, "HSE06-D3(BJ)": 2.08, "rev-vdW-DF2": 2.03, "RPBE": 1.77}, "agreement": "The slab's 3 methods with dispersion span 0.15 eV, or 7% of r²SCAN+rVV10's value.", "zero_point_term_to_add_eV": {"r²SCAN+rVV10": -0.07}}, {"quantity": "reaction energy", "definition": "The energy of the products apart less that of the surface before the step. It's negative where the step releases energy. The surface after is the lowest of 3 relaxed forms.", "eV": {"r²SCAN+rVV10": 2.18, "HSE06-D3(BJ)": 2.08, "rev-vdW-DF2": 2.03, "RPBE": 1.66}, "agreement": "The slab's 3 methods with dispersion agree on the sign, and span 0.15 eV, or 7% of r²SCAN+rVV10's value. RPBE, without dispersion, has the same sign as r²SCAN+rVV10.", "zero_point_term_to_add_eV": {"r²SCAN+rVV10": -0.07}}, {"quantity": "reaction energy before anything leaves", "definition": "The energy of the path's end less that of the surface before the step.", "eV": {"r²SCAN+rVV10": 1.94, "HSE06-D3(BJ)": 1.79, "rev-vdW-DF2": 1.77, "RPBE": 1.69}, "agreement": "The slab's 3 methods with dispersion agree on the sign, and span 0.17 eV, or 9% of r²SCAN+rVV10's value. RPBE, without dispersion, has the same sign as r²SCAN+rVV10.", "zero_point_term_to_add_eV": {"r²SCAN+rVV10": -0.06}}, {"quantity": "desorption energy of what leaves", "definition": "The energy of the products apart less that of the path's end. It includes the surface's relaxation afterwards, and no barrier to it was searched for.", "eV": {"r²SCAN+rVV10": 0.24, "HSE06-D3(BJ)": 0.29, "rev-vdW-DF2": 0.26, "RPBE": -0.02}, "agreement": "The slab's 3 methods with dispersion agree on the sign, and span 0.05 eV, or 21% of r²SCAN+rVV10's value.", "zero_point_term_to_add_eV": {"r²SCAN+rVV10": -0.02}}], "rate_constants": {"about": "log₁₀ of rates in s⁻¹ over one saddle at one site, by harmonic transition-state theory. Each takes its method's energies, and r²SCAN+rVV10's quantum vibrations of the atoms that the zero-point terms cover, with those under 50 cm⁻¹ raised to that. The spread is that of the methods with dispersion. It isn't the whole error, since tunnelling, other paths, anharmonic motion and the other atoms' entropy are left out. None is given where a barrier is too low for the theory, or from a molecule that the method binds by under 3kT. They haven't been checked against measurements, and aren't rates of growth or etching.", "tables": [{"of": "From the surface before the step over the saddle. The products lie above this saddle, so the whole step can be far slower.", "rates": [{"celsius": 400, "log10_per_second": {"r²SCAN+rVV10": -1.7, "HSE06-D3(BJ)": -1.0, "rev-vdW-DF2": -0.5, "RPBE": 0.4}, "spread_in_decades": 1.2}, {"celsius": 600, "log10_per_second": {"r²SCAN+rVV10": 1.7, "HSE06-D3(BJ)": 2.3, "rev-vdW-DF2": 2.7, "RPBE": 3.3}, "spread_in_decades": 1.0}, {"celsius": 800, "log10_per_second": {"r²SCAN+rVV10": 3.9, "HSE06-D3(BJ)": 4.4, "rev-vdW-DF2": 4.7, "RPBE": 5.2}, "spread_in_decades": 0.8}, {"celsius": 1000, "log10_per_second": {"r²SCAN+rVV10": 5.4, "HSE06-D3(BJ)": 5.8, "rev-vdW-DF2": 6.0, "RPBE": 6.5}, "spread_in_decades": 0.6}]}, {"of": "Backwards from the path's end over the saddle. The molecule can desorb instead, so this doesn't rank gases by how readily they react.", "rates": [{"celsius": 400, "log10_per_second": {"r²SCAN+rVV10": 11.2, "HSE06-D3(BJ)": 10.8, "rev-vdW-DF2": 11.1, "RPBE": null}, "spread_in_decades": 0.4}, {"celsius": 600, "log10_per_second": {"r²SCAN+rVV10": null, "HSE06-D3(BJ)": 11.0, "rev-vdW-DF2": 11.3, "RPBE": null}}]}]}, "notes": ["Where two minima follow each other on the path, the saddle between them wasn't located. They can differ in conformation or in bonding.", "HSE06-D3(BJ)'s values are less sure, since the program warned of the surface before the step (gap may close)."], "states": {"about": "All of these are r²SCAN+rVV10's, unless a key names another method. An atom's number is its place in the cell, and a bonded neighbour is any atom within about 1.3 times the sum of the covalent radii, which at a saddle can be a mere contact. Energies count from the surface before the step, with any arriving gas far away. An imaginary wavenumber is from DFT's curvature along a direction that the optimiser's model gave, so its size is a lower limit. Stiff vibrations are the harmonic ones above 1300 cm⁻¹, of the atoms around the reacting bonds alone. Bader's charges are left out where their basins were doubtful, and on a slab with covalent bonds between like atoms, where their signs can mislead. Löwdin's are on another scale, and are too positive by the electrons that their orbitals miss, as their mean shows. Atoms' moments are Hirshfeld's. A slab's gap and edges are those of the whole thin slab at its k-points, surface states and underside included, so they aren't the material's own. Those points omit Γ, so they can overstate even the slab's gap, and serve only to compare states. Where a molecule has no bound empty level, its LUMO is a state of its box. The dipole is the whole cell's, and is positive where its positive end is on top.", "in_order": [{"state": "the surface before the step", "is": "a minimum", "energy_eV": 0.0, "lengths_Å": {"Cl160–H159": 3.96, "Si15–H159": 1.49, "Si11–Cl160": 2.08}, "stiff_vibrations_per_cm": [2157, 2160, 2165], "bonded_neighbours_Å": {"Si11": "Cl160 2.08, Si27 2.32, Si12 2.38, As23 2.43", "Si15": "H159 1.49, Si27 2.34, Si31 2.35, Si16 2.40", "H159": "Si15 1.49", "Cl160": "Si11 2.08"}, "loewdin_charges_e": {"Si11": 0.41, "Si15": 0.15, "H159": -0.04, "Cl160": -0.24, "mean of all atoms": 0.04}, "moments_muB": {"cell": 1.0}, "gap_eV": {"r²SCAN+rVV10": 0.19, "HSE06-D3(BJ)": 0.34}, "band_edges_from_the_vacuum_eV": {"r²SCAN+rVV10": {"highest_filled": -3.73, "lowest_empty": -3.54}, "HSE06-D3(BJ)": {"highest_filled": -3.69, "lowest_empty": -3.35}}, "dipole_e_Å": 0.12}, {"state": "the path's start", "is": "a minimum", "energy_eV": 0.0, "lengths_Å": {"Cl160–H159": 3.94, "Si15–H159": 1.49, "Si11–Cl160": 2.08}}, {"state": "the saddle", "is": "a saddle", "energy_eV": 2.05, "lengths_Å": {"Cl160–H159": 1.42, "Si15–H159": 2.0, "Si11–Cl160": 3.32}, "angles_deg": {"Si15–H159–Cl160": 161, "Si11–Cl160–H159": 79}, "imaginary_wavenumber_per_cm": 31, "stiff_vibrations_per_cm": [2149, 2168], "bonded_neighbours_Å": {"Si11": "Si27 2.36, Si12 2.41, As23 2.43", "Si15": "Si27 2.38, Si31 2.38, Si16 2.43", "H159": "Cl160 1.42", "Cl160": "H159 1.42"}, "loewdin_charges_e": {"Si11": 0.13, "Si15": -0.16, "H159": 0.17, "Cl160": -0.3, "mean of all atoms": 0.04}, "moments_muB": {"cell": 1.0, "Si11": 0.55}, "gap_eV": {"r²SCAN+rVV10": 0.91, "HSE06-D3(BJ)": 1.21}, "dipole_e_Å": -0.29}, {"state": "intermediate 1", "is": "a minimum", "energy_eV": 2.02, "lengths_Å": {"Cl160–H159": 1.39, "Si15–H159": 2.07, "Si11–Cl160": 3.69}}, {"state": "the path's end", "is": "a minimum", "energy_eV": 1.94, "lengths_Å": {"Cl160–H159": 1.32, "Si15–H159": 2.33, "Si11–Cl160": 5.93}, "stiff_vibrations_per_cm": [2144, 2164, 2361], "bonded_neighbours_Å": {"Si11": "Si27 2.41, Si12 2.46, As23 2.47", "Si15": "Si31 2.35, Si27 2.35, Si16 2.39", "H159": "Cl160 1.32", "Cl160": "H159 1.32"}, "loewdin_charges_e": {"Si11": -0.13, "Si15": 0.01, "H159": 0.21, "Cl160": -0.22, "mean of all atoms": 0.04}, "moments_muB": {"cell": 1.0, "Si15": 0.48}, "gap_eV": {"r²SCAN+rVV10": 0.88, "HSE06-D3(BJ)": 1.21}, "dipole_e_Å": -0.14}, {"state": "the surface after the step", "is": "a minimum", "stiff_vibrations_per_cm": [2142, 2159], "bonded_neighbours_Å": {"Si11": "Si27 2.41, Si12 2.46, As23 2.47", "Si15": "Si31 2.35, Si27 2.36, Si16 2.40"}, "loewdin_charges_e": {"Si11": -0.13, "Si15": 0.02, "mean of all atoms": 0.04}, "moments_muB": {"cell": 1.0, "Si15": 0.59}, "gap_eV": {"r²SCAN+rVV10": 1.05, "HSE06-D3(BJ)": 1.38}, "band_edges_from_the_vacuum_eV": {"r²SCAN+rVV10": {"highest_filled": -4.92, "lowest_empty": -3.87}, "HSE06-D3(BJ)": {"highest_filled": -5.11, "lowest_empty": -3.72}}, "dipole_e_Å": 0.03}, {"state": "the leaving gas", "is": "a molecule of HCl", "lengths_Å": {"Cl160–H159": 1.28}, "stiff_vibrations_per_cm": [2970], "bonded_neighbours_Å": {"H159": "Cl160 1.28", "Cl160": "H159 1.28"}, "loewdin_charges_e": {"H159": 0.28, "Cl160": -0.19, "mean of all atoms": 0.05}, "homo_lumo_gap_eV": {"r²SCAN+rVV10": 7.77, "HSE06-D3(BJ)": 8.29}}]}, "structures": {"about": "Positions in Å of the reacting groups and the atoms that hold them, with the vacuum along +z. The slab is periodic in its plane, so two bonded atoms may be printed a cell apart. The minima and saddles are r²SCAN+rVV10's.", "the path's start": "Si11 8.49 7.79 14.95; Si12 10.87 7.71 14.99; Si15 8.41 11.54 14.99; Si16 10.81 11.53 14.99; As23 7.79 5.77 13.79; Si27 7.80 9.64 13.74; Si31 7.80 13.46 13.77; H159 7.86 11.51 16.37; Cl160 7.64 7.61 16.84", "the saddle": "Si11 8.39 7.78 14.99; Si12 10.80 7.70 14.98; Si15 8.30 11.53 15.22; Si16 10.72 11.53 15.02; As23 7.81 5.80 13.71; Si27 7.80 9.71 13.77; Si31 7.81 13.38 13.81; H159 7.55 10.50 16.76; Cl160 7.13 9.42 17.58", "the path's end": "Si11 8.25 7.69 15.34; Si12 10.70 7.70 15.01; Si15 8.43 11.49 14.89; Si16 10.82 11.53 14.98; As23 7.82 5.85 13.74; Si27 7.80 9.49 13.81; Si31 7.79 13.46 13.76; H159 7.06 12.23 16.62; Cl160 6.18 12.86 17.37"}, "run_times": ["relaxations with the learned potential PET-MAD and D3(BJ) (160 atoms): 34 s on 8 vCPUs (AMD EPYC).", "search for the step's paths with the learned potential PET-MAD and D3(BJ) (160 atoms): 5,578 s on 16 vCPUs (AMD EPYC).", "r²SCAN+rVV10 relaxation in our DFT code, with the learned potential PET-MAD choosing the steps, 6 runs (158 to 160 atoms): 194 to 544 s each on 16 vCPUs (AMD EPYC).", "r²SCAN+rVV10 single point in our DFT code, with a search for lower electronic states, 9 runs (158 to 160 atoms): 233 to 727 s each on 16 vCPUs (AMD EPYC, Intel Xeon).", "r²SCAN+rVV10 search for saddles and their ends in our DFT code, with the learned potential PET-MAD choosing the steps (160 atoms): 7,745 s on 16 vCPUs (AMD EPYC).", "r²SCAN+rVV10 relaxation of a molecule in our DFT code, with the learned potential PET-MAD choosing the steps (2 atoms): 35 s on 8 vCPUs (AMD EPYC).", "r²SCAN+rVV10 single point of a molecule in our DFT code, with a search for lower electronic states (2 atoms): 28 s on 8 vCPUs (AMD EPYC).", "rev-vdW-DF2 single point of a molecule in our DFT code, with a search for lower electronic states (2 atoms): 21 s on 8 vCPUs (AMD EPYC).", "RPBE single point of a molecule in our DFT code, with a search for lower electronic states (2 atoms): 11 s on 8 vCPUs (AMD EPYC).", "HSE06-D3(BJ) single point of a molecule in our DFT code, with a search for lower electronic states (2 atoms): 15 s on 8 vCPUs (AMD EPYC).", "rev-vdW-DF2 single point in our DFT code, with a search for lower electronic states (160 atoms): 241 s on 16 vCPUs (AMD EPYC).", "RPBE single point in our DFT code, with a search for lower electronic states (160 atoms): 141 s on 16 vCPUs (AMD EPYC).", "HSE06-D3(BJ) single point in our DFT code, with a search for lower electronic states (160 atoms): 21 s on one H200.", "rev-vdW-DF2 single points on 3 structures in our DFT code, with a search for lower electronic states (160 atoms): 481 s on 16 vCPUs (AMD EPYC).", "RPBE single points on 3 structures in our DFT code, with a search for lower electronic states (160 atoms): 254 s on 16 vCPUs (AMD EPYC).", "HSE06-D3(BJ) single points on 3 structures in our DFT code, with a search for lower electronic states (160 atoms): 54 s on one H200.", "r²SCAN+rVV10 force constants by finite differences in our DFT code, 4 runs (158 to 160 atoms): 1,264 to 2,127 s each on 16 vCPUs (AMD EPYC).", "r²SCAN+rVV10 force constants by finite differences in our DFT code (2 atoms): 24 s on 8 vCPUs (AMD EPYC)."]}